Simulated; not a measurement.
{"formula": "YFeAl5", "space_group": "P4/mmm", "property": "plasma frequency and Fermi velocity", "method": {"name": "r²SCAN", "program": "The DFT code and BoltzTraP2 26.3.1", "known_error": "In our tests on 28 metals, its plasma frequencies missed the measured ones by 13% in the median and were mostly too high, most of all in the magnets Fe and FeSn, at 1.7 and 2.6 times the measured."}, "notes": ["BoltzTraP2 interpolated the bands from 556 irreducible k-points. The sums over the Fermi surface are at 300 K, without spin–orbit coupling. The plasma frequency is Drude's, unscreened. All electrons are taken to have one mean free path λ, which isn't calculated. Correlations that make electrons heavier are left out.", "These are the figures of the magnetic order that is given, and can change much with that order.", "The remaining notes are on the crystal's structure and ground state.", "r²SCAN puts the magnetic metals Cr, Fe and Co too low in energy beside many of their compounds, so one that has been made can seem unstable, most of all where that element is among its competing phases.", "r²SCAN can give a metal moments that are too large, or that the real one lacks, and can choose the wrong order."], "values": {"plasma_frequency_eV": 2.66, "rms_fermi_velocity_1e5_m_per_s": 4.07, "resistivity_times_mean_free_path_1e-16_ohm_m2": 30.0, "lowest_plasma_frequency_eV": 2.62, "highest_plasma_frequency_eV": 2.75, "resistivity_times_mean_free_path_along_best_axis_1e-16_ohm_m2": 27.5, "resistivity_times_mean_free_path_along_worst_axis_1e-16_ohm_m2": 31.5}, "structure": {"cell": {"a": 4.223, "c": 6.867}, "sites": [["Y", "1a", 0, 0, 0], ["Fe", "1b", 0, 0, 0.5], ["Al", "1c", 0.5, 0.5, 0], ["Al", "4i", 0, 0.5, 0.3114]], "relaxed_in": "r²SCAN", "starting_structure": "a calculated one from the Alexandria database"}, "ground_state": {"method": "r²SCAN", "program": "dft", "energy_above_hull_meV_per_atom": 37, "magnetic_order": "antiferromagnetic"}, "notes_on_the_results": {"notes": ["The plasma frequency is 2.62 eV in the ab plane and 2.75 along c, with a root mean square of 2.66. On their own k-mesh, these sums have 0.29 states per eV and atom at the Fermi level.", "The resistivity times λ is 31.5 × 10⁻¹⁶ Ω m² in the ab plane and 27.5 along c, with a harmonic mean of 30.0."]}, "run_times": {"this_property": ["r²SCAN single point with band energies, 7 runs (14 atoms, 392 k-points, spin-polarised): from 13 s (bands at 38 k-points) to 35 s (bands at 556 k-points) on 16 vCPUs (AMD EPYC), summing to 2.9 min.", "BoltzTraP2, band interpolation and Boltzmann transport, 4 runs (14 atoms): from 4 s (10 bands, 38 irreducible k-points) to 7 s (12 bands, 556 irreducible k-points) on 4 vCPUs (AMD EPYC), summing to 21 s.", "Together these used 47 vCPU-minutes."]}}